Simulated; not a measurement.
{"formula": "GdIr3B2", "space_group": "P6/mmm", "property": "plasma frequency and Fermi velocity", "method": {"name": "r²SCAN", "program": "The DFT code and BoltzTraP2 26.3.1", "known_error": "In our tests on 28 metals, its plasma frequencies missed the measured ones by 13% in the median and were mostly too high, most of all in the magnets Fe and FeSn, at 1.7 and 2.6 times the measured."}, "notes": ["BoltzTraP2 interpolated the bands from 228 irreducible k-points. The sums over the Fermi surface are at 300 K, without spin–orbit coupling. The plasma frequency is Drude's, unscreened. All electrons are taken to have one mean free path λ, which isn't calculated. Correlations that make electrons heavier are left out.", "These are the figures of the magnetic order that is given, and can change much with that order.", "The remaining notes are on the crystal's structure and ground state.", "r²SCAN can choose the wrong magnetic order in a metal."], "caution": "The crystal's structure or ground state is in some doubt; see the notes after the results.", "structure": {"cell": {"a": 5.612, "c": 2.945}, "sites": [["Gd", "1a", 0, 0, 0], ["Ir", "3g", 0.5, 0, 0.5], ["B", "2c", "1/3", "2/3", 0]], "relaxed_in": "r²SCAN", "starting_structure": "a calculated one from the Materials Project"}, "values": {"plasma_frequency_eV": 4.0, "rms_fermi_velocity_1e5_m_per_s": 7.74, "resistivity_times_mean_free_path_1e-16_ohm_m2": 25.2, "lowest_plasma_frequency_eV": 3.81, "highest_plasma_frequency_eV": 4.35, "resistivity_times_mean_free_path_along_best_axis_1e-16_ohm_m2": 24.3, "resistivity_times_mean_free_path_along_worst_axis_1e-16_ohm_m2": 25.6, "spin_polarisation_of_current_percent": 28}, "ground_state": {"method": "r²SCAN", "program": "dft", "energy_above_hull_meV_per_atom": 10, "magnetic_order": "ferromagnetic", "kind_of_order_is_decided_in_this_method": false}, "notes_on_the_results": {"notes": ["The plasma frequency is 3.81 eV in the ab plane and 4.35 along c, with a root mean square of 4.00.", "The resistivity times λ is 25.6 × 10⁻¹⁶ Ω m² in the ab plane and 24.3 along c, with a harmonic mean of 25.2.", "The mean plasma frequency is 3.19 eV for the majority spin and 2.40 eV for the minority spin, which add in squares. In these sums the two spins have 0.07 and 0.06 states per eV and atom, with root-mean-square velocities of 8.35 and 6.93 × 10⁵ m/s. With one relaxation time, the current's spin polarisation is 28%, in favour of the majority spin.", "The remaining notes are on the crystal's structure and ground state.", "The magnetic order is undecided, since the lowest states are too close to rank with confidence."]}, "run_times": {"this_property": ["r²SCAN single point with band energies (6 atoms, 1,377 k-points, bands at 108 k-points, spin-polarised): 28 s on 4 vCPUs (AMD EPYC).", "r²SCAN single point with band energies, 2 runs (6 atoms, 1,377 k-points, spin-polarised): 9 s (bands at 228 k-points) and 15 s (bands at 320 k-points) on 16 vCPUs (AMD EPYC).", "BoltzTraP2, band interpolation and Boltzmann transport, 2 runs (6 atoms, 10 bands): 17 s (108 irreducible k-points) and 17 s (228 irreducible k-points) on 4 vCPUs (AMD EPYC).", "Together these used 11 vCPU-minutes."]}}